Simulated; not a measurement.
{"formula": "KCuCl4", "space_group": "P2_1/c", "property": "relaxed structure and formation energy", "method": {"name": "r²SCAN+rVV10", "program": "dft"}, "notes": ["A learned potential took the relaxation's first steps, and DFT finished it. No distortion of lower symmetry was looked for, except any that an order of spins or orbitals brings, so the crystal may be unstable against one.", "The hull is built from a list of measured and predicted phases of these elements, in the same method. Most of those were relaxed by a learned potential and then loosely by DFT, which in a few left the potential's cell as it was.", "In our tests the cohesive energies of 22 transition metals missed by 0.4 eV per atom on average, and a compound carries its elements' errors in proportion.", "A label such as Cl1 counts that element's sites, in the structure's order.", "The formation energy is relative to bcc K, fcc Cu and Cl₂ molecules."], "caution": "Some of these results are doubtful; see the notes after them.", "values": {"formation_energy_eV_per_atom": -1.194, "energy_above_hull_meV_per_atom": 28, "cohesive_energy_eV_per_atom": 2.91, "band_gap_eV": 1.01, "gap_is_direct": false, "least_direct_gap_eV": 1.03, "density_g_per_cm3": 2.72, "volume_Å3_per_atom": 24.92, "magnetic_order": "none", "dimensions_of_bonding": 3, "is_polar": false, "nearest_neighbours_Å": {"Cu–Cl": 2.15, "K–Cl": 3.19}, "neighbours": {"K": "10 Cl at 3.19 to 3.49 Å", "Cu": "4 Cl (2 at 2.15 and 2 at 2.18 Å) [CuCl₄ square]", "Cl1": "1 Cu at 2.15 Å and 3 K (2 at 3.19 and 1 at 3.34 Å)", "Cl2": "1 Cu at 2.18 Å and 2 K at 3.32 and 3.49 Å"}, "lowest_mixture_of_other_formulas": [{"formula": "KCuCl3", "space_group": "P2_1/c", "share_of_atoms": 0.833, "formation_energy_eV_per_atom": -1.425, "structure_is_from": "the Materials Project"}, {"formula": "Cl2", "space_group": "Cmce", "share_of_atoms": 0.167, "formation_energy_eV_per_atom": -0.207, "structure_is_from": "the Materials Project"}], "energy_above_that_mixture_meV_per_atom": 28}, "structure": {"cell": {"a": 6.726, "b": 5.582, "c": 9.234, "beta": 120.4}, "sites": [["K", "2a", 0, 0, 0], ["Cu", "2d", 0.5, 0, 0.5], ["Cl", "4e", 0.1304, 0.016, 0.3839], ["Cl", "4e", 0.4645, 0.7057, 0.3337]], "relaxed_in": "r²SCAN+rVV10", "before_relaxation": {"source": "a calculated one from the Alexandria database", "space_group": "P2_1/c", "cell": {"a": 6.986, "b": 5.734, "c": 9.791, "beta": 120.85}, "sites": [["K", "2a", 0, 0, 0], ["Cu", "2d", 0.5, 0, 0.5], ["Cl", "4e", 0.1382, 0.0144, 0.3837], ["Cl", "4e", 0.4708, 0.7213, 0.3377]]}}, "notes_on_the_results": {"notes": ["Another structure of this formula, one built by analogy with a form of KAuCl₄, in space group P2_1/c too, lies 1 meV per atom below the crystal, which counts as a tie, and has nearly the same volume.", "No lower state came from starting with parallel or opposed spins.", "The band gap is indirect, from a point near k = (0.33, 0, −0.33) to Γ. The least direct gap lies at Γ. Here k is in the reciprocal axes of the conventional cell.", "At its size, the gap in r²SCAN+rVV10 is typically 20 to 40% too narrow, by our tests, and can be under half the real one."], "on_the_method": {"known_error": "On compounds with a large volume per atom in our tests, it missed measured formation enthalpies by 0.06 eV per atom and volumes by 1.7% on average. Its competing phases and elements may have used any of our builds. Put on one zero, their energies agreed within 0.13 meV per atom in nine of ten, but about one magnetic run in fifty ended in another state."}}, "run_times": {"relaxation_and_ground_state": ["The learned potential PET-MAD, first guess at the structure, which DFT may not use (12 atoms): 12 s on 4 vCPUs (AMD EPYC).", "r²SCAN+rVV10 single point, 3 runs (12 atoms): from 9 s (24 k-points, light settings) to 21 s (36 k-points, spin-polarised) on 4 vCPUs (Intel Xeon), summing to 42 s.", "r²SCAN+rVV10 single point (12 atoms, 144 k-points): 6 s on 16 vCPUs (Intel Xeon).", "r²SCAN+rVV10 relaxation (12 atoms, 36 k-points, 6 steps): 12 s on 16 vCPUs (Intel Xeon).", "r²SCAN+rVV10 single point with band energies, 2 runs (12 atoms, 36 k-points): 13 s (bands at 38 k-points) and 17 s (bands at 92 k-points) on 16 vCPUs (Intel Xeon).", "Together these used 16 vCPU-minutes."]}}